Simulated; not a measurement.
{"material": "amorphous Zr₁O₁.₄₅N₀.₃₆ on monolayer MoTe₂", "family": "amorphous insulators on monolayer channels", "design": {"channel": "MoTe2", "host": "Zr", "guest": null, "share": 0.5, "nitrogen": 0.2}, "what": "one periodic stack of amorphous Zr₁O₁.₄₅N₀.₃₆ and monolayer MoTe₂, with two interfaces", "formula": "Mo12Zr49H8N18O75Te24", "method": "A stack is periodic, with one perfect trigonal prismatic sheet of 12 formula units between the two faces of a film of the insulator. The film was melted and quenched alone by the learned potential PET-MAD, with every mass set to 25 u, and four hydrogens on each face, which extra anions balance (two H₂O in an oxide). Restraints kept it within 21 Å, the anions apart, and each hydrogen on an anion near its face. That potential, with D3's dispersion, laid the sheet on the film and set the stack's height. Then r²SCAN+rVV10 relaxed its atoms for up to about eight steps at Γ, and r²SCAN at one other k-point lined up the sheet and the film's middle by the potentials at their atoms. The insulator's edges are medians over 6 cells of the glass alone, which PET-MAD quenched and r²SCAN relaxed. They are from PBE0 with 1/ε∞ of exact exchange, in one snapshot of PET-MAD's zero-point and 300 K vibrations. The sheet is cut from the 2H crystal, as r²SCAN+rVV10 relaxes that. Its edges are the free sheet's in HSE06, each moved as spin–orbit coupling moves r²SCAN's. The code is our DFT code, but for the crystal, the spin–orbit shifts and the glass's ε∞, which are VASP's.", "check_against_measurements": {"summary": "This method failed its check, against 20 barriers for holes by photoemission on MoS₂ and WS₂ of one or more layers. A change of insulator was 1.31 eV off (root mean square), where 0.5 was allowed and predicting no change gives 1.28. The values were 1.0 eV off, and the worst, one each of TiO₂ and ZnO, 2.5 eV. Three changes of channel on silica were 0.95 eV off, against 0.57. Six conduction edges by internal photoemission were from 0.4 eV too low to 1.4 eV too high. These figures are from before hydrogen was tethered to the anions in the melt. The channel's gap, which the barrier for electrons subtracts, is unchecked, as are the density, the permittivity and the bonds.", "properties": {}}, "caveats": ["The barriers rest on the dipoles of the film's faces, which the potential and the assumed amount of hydrogen set, and the standard errors leave that out. The potential feels no long-range field, and nothing keeps a film unpolarised. So a stack's barriers are for the film's middle, between faces whose own can differ by 2 eV. An insulator that is grown on a sheet may meet it quite differently, and its screening of the sheet's gap isn't included.", "A stack has a gap if r²SCAN gives it over 0.3 eV at its one k-point. The others are averaged in, and the mean is unsound if they are the majority.", "By our own rule, a cell is partly crystallised if its cations' strongest Bragg peak is over half a perfect crystal's. Glassy ones have 0.15 to 0.4 of it, and some lie between.", "The hybrid's gaps of these glasses can miss those of real films by about 2 eV either way. Silica's is 9.9 eV against a measured 8.9 (Afanas'ev and Stesmans, 2000).", "The quick quench leaves defects in some films, such as molecules of water, or silicon with under four anions."], "this_stack": {"electron_barrier_ev": 0.888, "hole_barrier_ev": 1.878, "r2scan_gap_at_one_k_point_ev": 1.522}, "mean_of_all_stacks": {"electron_barrier_ev": 1.17, "hole_barrier_ev": 1.595, "percent_with_a_gap": 100.0}, "partly_crystallised": false, "strongest_bragg_peak_of_the_cations": 0.203, "closest_pair_across_without_hydrogen": {"atoms": "Te–O", "angstrom": 3.03}, "hydrogens_on_no_anion": 0, "oxygens_with_two_or_more_hydrogens": 0, "quench_ps": 14.1, "structure_from_learned_potential": {"lattice_angstrom": [[12.271, 0.0, 0.0], [-6.135, 10.627, 0.0], [0.0, 0.0, 25.346]], "sites_fractional": [["Mo", 0.1761, 0.6936, 0.077], ["Te", 0.844, 0.3599, 0.006], ["Te", 0.8442, 0.3608, 0.1472], ["Mo", 0.3448, 0.0293, 0.0779], ["Te", 0.0107, 0.6935, 0.0051], ["Te", 0.0102, 0.6943, 0.1484], ["Mo", 0.1783, 0.1944, 0.0768], ["Te", 0.846, 0.8614, 0.0052], ["Te", 0.8461, 0.8614, 0.1457], ["Mo", 0.3428, 0.526, 0.0744], ["Te", 0.012, 0.1949, 0.0055], ["Te", 0.0115, 0.1955, 0.1473], ["Mo", 0.5119, 0.8613, 0.0765], ["Te", 0.1759, 0.528, 0.0045], ["Te", 0.1805, 0.5286, 0.1465], ["Mo", 0.5112, 0.3604, 0.0761], ["Te", 0.1787, 0.0277, 0.0062], ["Te", 0.1775, 0.0278, 0.1484], ["Mo", 0.6775, 0.6939, 0.0752], ["Te", 0.3441, 0.3583, 0.0049], ["Te", 0.3456, 0.362, 0.1468], ["Mo", 0.845, 0.0285, 0.0763], ["Te", 0.5105, 0.6945, 0.0046], ["Te", 0.5072, 0.6913, 0.1446], ["Mo", 0.6775, 0.1928, 0.0769], ["Te", 0.3437, 0.8623, 0.0084], ["Te", 0.3448, 0.8608, 0.1478], ["Mo", 0.8451, 0.5283, 0.0764], ["Te", 0.5112, 0.1927, 0.006], ["Te", 0.5121, 0.1954, 0.1483], ["Mo", 0.0128, 0.8606, 0.0763], ["Te", 0.6781, 0.5266, 0.005], ["Te", 0.6772, 0.5269, 0.1464], ["Mo", 0.012, 0.3621, 0.0764], ["Te", 0.6785, 0.0275, 0.0055], ["Te", 0.6779, 0.0259, 0.1479], ["Zr", 0.9325, 0.6748, 0.8152], ["O", 0.3594, 0.1071, 0.4362], ["O", 0.5809, 0.0988, 0.3816], ["Zr", 0.7645, 0.8434, 0.5009], ["O", 0.1168, 0.0459, 0.4666], ["O", 0.5196, 0.5056, 0.5821], ["N", 0.88, 0.0032, 0.5452], ["O", 0.1563, 0.8347, 0.4596], ["O", 0.4145, 0.892, 0.4648], ["Zr", 0.8042, 0.9628, 0.6214], ["Zr", 0.1609, 0.7678, 0.3852], ["O", 0.7401, 0.3447, 0.3167], ["O", 0.4291, 0.9795, 0.5637], ["Zr", 0.7044, 0.1408, 0.6922], ["Zr", 0.4662, 0.7669, 0.8438], ["Zr", 0.5215, 0.6704, 0.6058], ["Zr", 0.7844, 0.2504, 0.3785], ["Zr", 0.8336, 0.5847, 0.4485], ["Zr", 0.3254, 0.9928, 0.5012], ["O", 0.9214, 0.5634, 0.6944], ["Zr", 0.9997, 0.9071, 0.4191], ["N", 0.3327, 0.7844, 0.6763], ["O", 0.4326, 0.6819, 0.4069], ["O", 0.6646, 0.7386, 0.236], ["O", 0.4625, 0.3433, 0.2818], ["Zr", 0.454, 0.5073, 0.7381], ["O", 0.7723, 0.0892, 0.4143], ["Zr", 0.9436, 0.7425, 0.3065], ["O", 0.6395, 0.5823, 0.7718], ["O", 0.8407, 0.9234, 0.4312], ["O", 0.9571, 0.6959, 0.3897], ["O", 0.2777, 0.2067, 0.3659], ["O", 0.1265, 0.7907, 0.7847], ["Zr", 0.2689, 0.8761, 0.732], ["O", 0.8825, 0.2012, 0.3307], ["N", 0.1421, 0.5622, 0.7513], ["Zr", 0.0287, 0.258, 0.2782], ["Zr", 0.9301, 0.3018, 0.6132], ["O", 0.8253, 0.7131, 0.8606], ["O", 0.5305, 0.2806, 0.3785], ["O", 0.9458, 0.3519, 0.4233], ["O", 0.2807, 0.5852, 0.8406], ["N", 0.1687, 0.7088, 0.5688], ["O", 0.7094, 0.7436, 0.5771], ["O", 0.8868, 0.3043, 0.6934], ["Zr", 0.4482, 0.7875, 0.3453], ["Zr", 0.8306, 0.0026, 0.3566], ["Zr", 0.4076, 0.3113, 0.5663], ["O", 0.6167, 0.8492, 0.6436], ["O", 0.3165, 0.2305, 0.6387], ["O", 0.8319, 0.0376, 0.6996], ["O", 0.6628, 0.2883, 0.7165], ["N", 0.9685, 0.5579, 0.4993], ["Zr", 0.9443, 0.7276, 0.6715], ["N", 0.8797, 0.7512, 0.4859], ["Zr", 0.6246, 0.4442, 0.3309], ["Zr", 0.1918, 0.6871, 0.8265], ["O", 0.6143, 0.9426, 0.841], ["N", 0.4315, 0.6177, 0.6775], ["N", 0.6564, 0.1877, 0.4929], ["O", 0.1403, 0.8377, 0.6692], ["O", 0.1902, 0.9317, 0.5579], ["O", 0.6024, 0.9949, 0.7366], ["Zr", 0.8493, 0.3586, 0.4994], ["N", 0.829, 0.4974, 0.7887], ["O", 0.4403, 0.37, 0.4716], ["Zr", 0.6098, 0.0266, 0.4545], ["Zr", 0.4265, 0.7295, 0.4863], ["O", 0.0215, 0.0512, 0.3632], ["Zr", 0.2786, 0.8564, 0.6099], ["O", 0.5529, 0.1088, 0.6487], ["O", 0.3466, 0.8819, 0.3592], ["Zr", 0.7029, 0.4762, 0.7268], ["N", 0.2341, 0.4015, 0.7156], ["O", 0.0954, 0.1052, 0.7272], ["O", 0.9979, 0.3415, 0.8001], ["Zr", 0.0432, 0.7537, 0.53], ["O", 0.905, 0.778, 0.7489], ["O", 0.8047, 0.9162, 0.7997], ["Zr", 0.5008, 0.815, 0.7117], ["O", 0.1329, 0.9157, 0.3613], ["N", 0.1806, 0.2341, 0.2726], ["Zr", 0.7189, 0.5772, 0.5796], ["O", 0.9144, 0.6935, 0.5915], ["Zr", 0.1401, 0.43, 0.4208], ["Zr", 0.5677, 0.3036, 0.4588], ["O", 0.5674, 0.6976, 0.8752], ["Zr", 0.5871, 0.1795, 0.5729], ["O", 0.0367, 0.6309, 0.864], ["Zr", 0.0369, 0.179, 0.5285], ["N", 0.6361, 0.8633, 0.3357], ["O", 0.5584, 0.3129, 0.6121], ["O", 0.1116, 0.4747, 0.6215], ["Zr", 0.4083, 0.0876, 0.3618], ["N", 0.9896, 0.326, 0.533], ["O", 0.3054, 0.4105, 0.4066], ["O", 0.2298, 0.2466, 0.5352], ["O", 0.0852, 0.6889, 0.3043], ["O", 0.3305, 0.0844, 0.2939], ["O", 0.6569, 0.5222, 0.4122], ["O", 0.0264, 0.9019, 0.2639], ["O", 0.7588, 0.3819, 0.4285], ["Zr", 0.1491, 0.0593, 0.3037], ["O", 0.7714, 0.1197, 0.6183], ["O", 0.0328, 0.417, 0.2544], ["O", 0.3984, 0.688, 0.5647], ["O", 0.1576, 0.4027, 0.3341], ["O", 0.0405, 0.2064, 0.6172], ["O", 0.8992, 0.0525, 0.273], ["O", 0.0987, 0.252, 0.4525], ["O", 0.5273, 0.7195, 0.7744], ["O", 0.7916, 0.3299, 0.5799], ["O", 0.3542, 0.4255, 0.8095], ["Zr", 0.9224, 0.9595, 0.7315], ["O", 0.333, 0.8085, 0.8814], ["Zr", 0.3157, 0.3629, 0.3243], ["O", 0.3353, 0.6682, 0.2897], ["O", 0.1578, 0.5976, 0.3801], ["Zr", 0.1501, 0.5641, 0.2996], ["O", 0.8465, 0.8241, 0.3439], ["Zr", 0.4762, 0.2209, 0.6842], ["Zr", 0.9406, 0.4392, 0.7511], ["Zr", 0.669, 0.7137, 0.3125], ["Zr", 0.695, 0.7258, 0.8219], ["O", 0.3687, 0.8145, 0.7811], ["N", 0.5128, 0.5385, 0.3398], ["Zr", 0.1794, 0.4311, 0.7913], ["Zr", 0.125, 0.5389, 0.5393], ["Zr", 0.2518, 0.2261, 0.4459], ["O", 0.7326, 0.5867, 0.6596], ["O", 0.5618, 0.6639, 0.4839], ["Zr", 0.1726, 0.2372, 0.6736], ["O", 0.6961, 0.4614, 0.514], ["N", 0.4482, 0.1909, 0.5274], ["N", 0.2404, 0.5584, 0.4798], ["O", 0.6202, 0.8912, 0.4962], ["Zr", 0.2358, 0.5712, 0.6796], ["N", 0.7629, 0.6014, 0.2945], ["O", 0.3553, 0.0576, 0.7222], ["O", 0.9033, 0.8864, 0.6583], ["Zr", 0.494, 0.5386, 0.424], ["N", 0.5026, 0.3834, 0.7157], ["H", 0.6809, 0.6778, 0.219], ["H", 0.7941, 0.3725, 0.2862], ["H", 0.4276, 0.2537, 0.2738], ["H", 0.9151, 0.9923, 0.2548], ["H", 0.756, 0.9566, 0.8106], ["H", 0.6071, 0.9904, 0.8119], ["H", 0.395, 0.4652, 0.8422], ["H", 0.3192, 0.8138, 0.9189]]}, "structure_after_r2scan": {"lattice_angstrom": [[12.271, 0.0, 0.0], [-6.135, 10.627, 0.0], [0.0, 0.0, 25.346]], "sites_fractional": [["Mo", 0.1703, 0.7354, 0.0735], ["Te", 0.8394, 0.401, 0.0026], ["Te", 0.8383, 0.4033, 0.1451], ["Mo", 0.3384, 0.0717, 0.0746], ["Te", 0.0056, 0.7364, 0.0015], ["Te", 0.0039, 0.7348, 0.1445], ["Mo", 0.1724, 0.2356, 0.0747], ["Te", 0.839, 0.9035, 0.0022], ["Te", 0.8378, 0.9005, 0.1435], ["Mo", 0.3376, 0.5699, 0.0725], ["Te", 0.0057, 0.2363, 0.004], ["Te", 0.0053, 0.2352, 0.1454], ["Mo", 0.506, 0.9037, 0.0736], ["Te", 0.1693, 0.5682, 0.0024], ["Te", 0.1743, 0.5722, 0.1446], ["Mo", 0.5042, 0.4009, 0.0727], ["Te", 0.1723, 0.0705, 0.003], ["Te", 0.171, 0.0683, 0.1458], ["Mo", 0.6701, 0.7356, 0.0722], ["Te", 0.337, 0.4014, 0.0023], ["Te", 0.3402, 0.4047, 0.1446], ["Mo", 0.8381, 0.0689, 0.0741], ["Te", 0.5037, 0.7376, 0.0018], ["Te", 0.5035, 0.7355, 0.1436], ["Mo", 0.672, 0.2355, 0.074], ["Te", 0.3383, 0.9056, 0.0048], ["Te", 0.338, 0.9028, 0.1449], ["Mo", 0.84, 0.569, 0.0724], ["Te", 0.5055, 0.2349, 0.0026], ["Te", 0.5058, 0.237, 0.1452], ["Mo", 0.006, 0.9025, 0.0733], ["Te", 0.6715, 0.5681, 0.0014], ["Te", 0.672, 0.5671, 0.1413], ["Mo", 0.0058, 0.4033, 0.0749], ["Te", 0.673, 0.0697, 0.0027], ["Te", 0.6715, 0.0688, 0.1455], ["Zr", 0.9355, 0.6613, 0.8167], ["O", 0.3489, 0.0929, 0.4362], ["O", 0.5805, 0.0884, 0.3809], ["Zr", 0.7629, 0.8338, 0.5006], ["O", 0.1091, 0.0425, 0.4702], ["O", 0.523, 0.4968, 0.5834], ["N", 0.8794, 0.9913, 0.5458], ["O", 0.1537, 0.8313, 0.4599], ["O", 0.4138, 0.8852, 0.4657], ["Zr", 0.8052, 0.9455, 0.6223], ["Zr", 0.1612, 0.7614, 0.3859], ["O", 0.7428, 0.3403, 0.3173], ["O", 0.4321, 0.9712, 0.5647], ["Zr", 0.7062, 0.1258, 0.6929], ["Zr", 0.4631, 0.7409, 0.8477], ["Zr", 0.5218, 0.6596, 0.6075], ["Zr", 0.7853, 0.2436, 0.3783], ["Zr", 0.8367, 0.577, 0.4487], ["Zr", 0.3268, 0.9846, 0.5021], ["O", 0.9195, 0.5474, 0.6948], ["Zr", 0.0007, 0.9006, 0.4204], ["N", 0.3336, 0.7708, 0.6777], ["O", 0.4361, 0.68, 0.4084], ["O", 0.6581, 0.7352, 0.2369], ["O", 0.4649, 0.3385, 0.2828], ["Zr", 0.4554, 0.4927, 0.7393], ["O", 0.7755, 0.0836, 0.4144], ["Zr", 0.9474, 0.7391, 0.307], ["O", 0.6414, 0.5678, 0.772], ["O", 0.8404, 0.9143, 0.4317], ["O", 0.9572, 0.6886, 0.3904], ["O", 0.2808, 0.2015, 0.3658], ["O", 0.1309, 0.7788, 0.7881], ["Zr", 0.2705, 0.8618, 0.7336], ["O", 0.883, 0.1961, 0.3298], ["N", 0.1423, 0.5474, 0.7524], ["Zr", 0.03, 0.2546, 0.2772], ["Zr", 0.9316, 0.2849, 0.6127], ["O", 0.8275, 0.6985, 0.8614], ["O", 0.5344, 0.273, 0.3804], ["O", 0.9483, 0.3428, 0.4232], ["O", 0.2807, 0.5666, 0.8407], ["N", 0.1745, 0.7019, 0.5673], ["O", 0.7124, 0.7378, 0.5787], ["O", 0.8889, 0.2897, 0.6928], ["Zr", 0.4511, 0.7855, 0.3465], ["Zr", 0.8331, 0.997, 0.3566], ["Zr", 0.411, 0.302, 0.5668], ["O", 0.6178, 0.8352, 0.6469], ["O", 0.3192, 0.2172, 0.639], ["O", 0.836, 0.0231, 0.7002], ["O", 0.6654, 0.2753, 0.7176], ["N", 0.9712, 0.5496, 0.5006], ["Zr", 0.9468, 0.7142, 0.6721], ["N", 0.8823, 0.7435, 0.4869], ["Zr", 0.6269, 0.4379, 0.3319], ["Zr", 0.1927, 0.6707, 0.8282], ["O", 0.6055, 0.9191, 0.8455], ["N", 0.4309, 0.6039, 0.6791], ["N", 0.6589, 0.1815, 0.4914], ["O", 0.1414, 0.8218, 0.6709], ["O", 0.1925, 0.9224, 0.5598], ["O", 0.6058, 0.9805, 0.7384], ["Zr", 0.8539, 0.3489, 0.4996], ["N", 0.8313, 0.4849, 0.7891], ["O", 0.441, 0.3619, 0.4729], ["Zr", 0.6118, 0.0196, 0.4533], ["Zr", 0.4266, 0.7234, 0.4876], ["O", 0.0252, 0.0466, 0.3655], ["Zr", 0.2823, 0.8457, 0.611], ["O", 0.5562, 0.0965, 0.6493], ["O", 0.3454, 0.8767, 0.3606], ["Zr", 0.7063, 0.4638, 0.7271], ["N", 0.2348, 0.3889, 0.7153], ["O", 0.0987, 0.0929, 0.7277], ["O", 0.9957, 0.3237, 0.7991], ["Zr", 0.0454, 0.7472, 0.5305], ["O", 0.9086, 0.7633, 0.7495], ["O", 0.803, 0.8984, 0.7995], ["Zr", 0.5009, 0.8006, 0.7149], ["O", 0.1274, 0.9057, 0.3609], ["N", 0.1823, 0.2301, 0.2735], ["Zr", 0.7225, 0.571, 0.5801], ["O", 0.9175, 0.683, 0.5921], ["Zr", 0.1418, 0.4232, 0.4204], ["Zr", 0.5751, 0.3033, 0.46], ["O", 0.5679, 0.6751, 0.8769], ["Zr", 0.5892, 0.1679, 0.5729], ["O", 0.0361, 0.612, 0.8644], ["Zr", 0.0416, 0.1642, 0.5269], ["N", 0.6399, 0.8592, 0.3378], ["O", 0.5597, 0.2991, 0.6128], ["O", 0.1123, 0.4619, 0.6219], ["Zr", 0.408, 0.0826, 0.3626], ["N", 0.9933, 0.3156, 0.5328], ["O", 0.3086, 0.4045, 0.4068], ["O", 0.2342, 0.2381, 0.536], ["O", 0.0884, 0.6855, 0.3052], ["O", 0.3282, 0.0764, 0.295], ["O", 0.6559, 0.5095, 0.4156], ["O", 0.0278, 0.8973, 0.2637], ["O", 0.7654, 0.3776, 0.429], ["Zr", 0.1484, 0.0537, 0.3042], ["O", 0.773, 0.1035, 0.6195], ["O", 0.0412, 0.4166, 0.2533], ["O", 0.4006, 0.6804, 0.5665], ["O", 0.159, 0.3986, 0.3348], ["O", 0.0427, 0.1913, 0.6166], ["O", 0.9052, 0.0481, 0.2733], ["O", 0.1042, 0.2483, 0.4525], ["O", 0.5263, 0.7012, 0.7764], ["O", 0.7929, 0.3134, 0.5797], ["O", 0.3498, 0.4025, 0.8086], ["Zr", 0.9265, 0.9462, 0.7327], ["O", 0.3275, 0.7721, 0.8889], ["Zr", 0.3183, 0.3586, 0.3245], ["O", 0.3404, 0.6631, 0.2921], ["O", 0.1572, 0.5918, 0.381], ["Zr", 0.1545, 0.5614, 0.2997], ["O", 0.8493, 0.8211, 0.3434], ["Zr", 0.4788, 0.2078, 0.6847], ["Zr", 0.9401, 0.4234, 0.7512], ["Zr", 0.6712, 0.7084, 0.3124], ["Zr", 0.6957, 0.7089, 0.8234], ["O", 0.3692, 0.799, 0.7828], ["N", 0.5176, 0.5336, 0.3419], ["Zr", 0.1773, 0.4123, 0.7914], ["Zr", 0.1276, 0.5291, 0.5402], ["Zr", 0.2544, 0.2189, 0.4455], ["O", 0.735, 0.5756, 0.6598], ["O", 0.5632, 0.6567, 0.4857], ["Zr", 0.1742, 0.2229, 0.6733], ["O", 0.6987, 0.4537, 0.5156], ["N", 0.4512, 0.1815, 0.527], ["N", 0.2437, 0.5509, 0.4805], ["O", 0.6208, 0.8845, 0.4957], ["Zr", 0.2352, 0.5571, 0.6803], ["N", 0.7642, 0.5968, 0.2965], ["O", 0.3581, 0.0423, 0.7214], ["O", 0.9065, 0.8717, 0.6597], ["Zr", 0.4946, 0.5318, 0.4257], ["N", 0.5056, 0.3706, 0.7163], ["H", 0.6711, 0.675, 0.217], ["H", 0.7946, 0.3672, 0.286], ["H", 0.4296, 0.2496, 0.2734], ["H", 0.9187, 0.9871, 0.2544], ["H", 0.7572, 0.9414, 0.81], ["H", 0.6007, 0.9732, 0.8188], ["H", 0.3892, 0.4313, 0.8426], ["H", 0.3424, 0.8494, 0.9057]]}, "definitions": "The barrier for holes is the channel's valence edge less the insulator's, and that for electrons is the insulator's conduction edge less the channel's. By our own rule, the glass's valence edge passes over one filled level for every 20 anions, which in oxides usually puts it 0.2 to 0.7 eV under the highest, and with nitrogen can put it further. Its conduction edge passes over up to as many empty levels that are spread over fewer than ten atoms.", "run_times": ["r²SCAN and HSE06 on the channel in our DFT code, 2 runs (3 to 12 atoms): 17 to 235 s each on 16 vCPUs (AMD EPYC, Intel Xeon).", "melt, quench and vibrations of the glass with PET-MAD, 6 runs (101 atoms): 2,112 to 2,162 s each on 4 vCPUs (AMD EPYC).", "r²SCAN relaxation of the glass in our DFT code, 6 runs (101 atoms): 88 to 740 s each on 16 vCPUs (AMD EPYC).", "levels of the glass in our DFT code, once with HSE06 and twice with dielectric-dependent PBE0, 6 runs (101 atoms): 194 to 850 s each on 16 vCPUs (AMD EPYC, Intel Xeon).", "melt and quench of the film with PET-MAD, 16 runs (150 atoms): 984 to 2,582 s each on 4 vCPUs (AMD EPYC, Intel Xeon).", "relaxation of the sheet on the film with PET-MAD and D3, 16 runs (186 atoms): 273 to 672 s each on 4 vCPUs (AMD EPYC, Intel Xeon).", "r²SCAN+rVV10 relaxation of the stack in our DFT code, 16 runs (186 atoms): 106 to 257 s each on 16 vCPUs (AMD EPYC, Intel Xeon)."]}